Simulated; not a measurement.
{"formula": "VO", "space_group": "Pmmn", "property": "magnetocrystalline anisotropy and orbital moments", "method": {"name": "r²SCAN with spin–orbit coupling, in the projected form, by second variation", "program": "dft", "known_error": "On insulators with first-row d³ or high-spin d⁵ ions in our tests, it missed the measured anisotropy by up to 0.35 meV per magnetic atom. On eight of those in the DFT code, second variation missed by up to 0.13 meV, which was half of that crystal's measured value, and gave the wrong sign for one with a tiny anisotropy. r²SCAN has no unique form for spins that can tilt. On 60 random magnets with small cells, in the DFT code but with older PAW data and coarser k-meshes, the spin–orbit part in its multicollinear form, which we trust less, differed from the projected form's by a median of 21%, and had the other sign for 6. In the projected form, second variation came within 10% of self-consistent runs for 56 of the 58 of those that had both."}, "notes": ["In the calculated order, spins are opposed in all of the V–V pairs at 2.95 Å and in none at 3.15 Å. The real crystal's pattern can be another.", "Spin–orbit coupling is added to the collinear state by second variation. In r²SCAN the spin moments within atomic spheres are V ±2.10 μB. This calculation leaves out the U, so its moments and gap differ from the ground state's. Without spin–orbit coupling, and on a rough k-mesh, the gap is about 1.6 eV.", "An element's sites are numbered as they come in the structure.", "The remaining notes are on the crystal's structure and ground state.", "In our tests on oxides, the gap in r²SCAN with a U missed measured ones by 0.5 eV on average, and was about as often too wide as too narrow.", "r²SCAN+U can choose the wrong magnetic order, or give one to a crystal that really has none."], "caution": "Some of these results are doubtful; see the notes after them.", "structure": {"origin_choice": 2, "cell": {"a": 3.149, "b": 4.299, "c": 2.958}, "sites": [["V", "2a", 0.25, 0.25, 0.2146], ["O", "2b", 0.25, 0.75, 0.2818]], "relaxed_in": "r²SCAN+U (U = 1 eV on V)", "starting_structure": "a calculated one from the Materials Project"}, "values": {"anisotropy_constant_MJ_per_m3": 0.091, "anisotropy_energy_meV_per_magnetic_atom": 0.011, "easy_axis": "a", "hard_axis": "c", "direction_is_clear_of_the_known_error": false, "orbital_moments_μB": {"spins along a": {"V": -0.022}, "spins along b": {"V": -0.023}}}, "ground_state": {"method": "r²SCAN+U", "program": "dft", "energy_above_hull_meV_per_atom": 0, "magnetic_order": "antiferromagnetic"}, "notes_on_the_results": {"notes": ["The easiest direction comes out as a. Spins along b cost 0.0114 meV per magnetic atom more, and along c, the hardest, 0.0414. The barrier between the first two is K = 0.091 MJ/m³. K is less than semilocal functionals usually miss by in an insulator, so which direction is easier isn't settled.", "In meV per magnetic atom, the energy along b less that along a is made of −0.0096 from spin–orbit coupling in second variation and +0.0209 from the dipolar fields between the atoms (without a sample's shape). Half the change in each element's spin–orbit energy is V −0.0103, O +0.0006. That splits what two elements cause together equally between them, and would add up to the first part if second order were exact.", "Orbital moments are means over a site's atoms, projected on orthogonalised (Löwdin) atomic orbitals, in second variation, and positive where parallel to the atom's spin.", "The dipolar part is summed over the spin density of the run without spin–orbit coupling. It leaves out each atom's field on itself, taking an atom to be all the points that lie nearest to it. With touching spheres as the atoms, it would be +0.0200 meV per magnetic atom, in place of +0.0209.", "In its projected form, r²SCAN sees the spin density only along the direction that is being tested, so a tilt of the spins away from that direction has no exchange field.", "The finest k-mesh has 960 points, with a smearing of 0.05 eV. The directions are compared by their free energies at that smearing. The PAW data and the cutoff, of 594 eV, are the defaults of the DFT code.", "The anisotropy is for 0 K, and includes the dipolar energy. We haven't tested the orbital moments against measurements. The anisotropy belongs to the distorted crystal, and can be quite different in space group P4/nmm, with which the relaxation began.", "The remaining notes are on the crystal's structure and ground state.", "The crystal's relaxation began in space group P4/nmm with 4 atoms in the primitive cell, and didn't keep that symmetry.", "The lowest calculated mixture of competing phases rests on the fitted energy of V, with which that metal's compounds are usually off by 0.1 eV for each of its atoms, and seldom by over 0.3. Alloys and other metal-rich compounds of V are left out in r²SCAN+U, and one of them might lower the mixture."]}, "run_times": {"this_property": ["r²SCAN single point (8 atoms, 120 k-points, spin-polarised): 4 s on 4 vCPUs (Intel Xeon).", "NumPy and SciPy, dipolar sum over the spin density: 2 s on 4 vCPUs (Intel Xeon).", "r²SCAN single point with force-theorem magnetic anisotropy, continued from the converged state (8 atoms, 120 k-points, 960-point k-mesh for the non-self-consistent bands, spin-polarised): 42 s on 4 vCPUs (Intel Xeon).", "Together these used 3.2 vCPU-minutes."]}}